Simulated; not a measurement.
{"formula": "CaCrCoP2", "space_group": "I-4m2", "property": "plasma frequency and Fermi velocity", "method": {"name": "r²SCAN", "program": "The DFT code and BoltzTraP2 26.3.1", "known_error": "In our tests on 28 metals, its plasma frequencies missed the measured ones by 13% in the median and were mostly too high, most of all in the magnets Fe and FeSn, at 1.7 and 2.6 times the measured."}, "notes": ["BoltzTraP2 interpolated the bands from 140 irreducible k-points. The sums over the Fermi surface are at 300 K, without spin–orbit coupling. The plasma frequency is Drude's, unscreened. All electrons are taken to have one mean free path λ, which isn't calculated. Correlations that make electrons heavier are left out.", "These are the figures of the magnetic order that is given, and can change much with that order.", "The remaining notes are on the crystal's structure and ground state.", "r²SCAN puts the magnetic metals Cr, Fe and Co too low in energy beside many of their compounds, so one that has been made can seem unstable, most of all where that element is among its competing phases.", "r²SCAN can give a metal moments that are too large, or that the real one lacks, and can choose the wrong order."], "structure": {"cell": {"a": 3.849, "c": 10.734}, "sites": [["Ca", "2a", 0, 0, 0], ["Cr", "2c", 0, 0.5, 0.25], ["Co", "2d", 0, 0.5, 0.75], ["P", "4e", 0, 0, 0.3614]], "relaxed_in": "r²SCAN", "starting_structure": "a calculated one from the Alexandria database"}, "values": {"plasma_frequency_eV": 2.81, "rms_fermi_velocity_1e5_m_per_s": 3.33, "resistivity_times_mean_free_path_1e-16_ohm_m2": 22.4, "lowest_plasma_frequency_eV": 2.79, "highest_plasma_frequency_eV": 2.81, "resistivity_times_mean_free_path_along_best_axis_1e-16_ohm_m2": 21.2, "resistivity_times_mean_free_path_along_worst_axis_1e-16_ohm_m2": 23.0}, "ground_state": {"method": "r²SCAN", "program": "dft", "energy_above_hull_meV_per_atom": 39, "magnetic_order": "antiferromagnetic"}, "notes_on_the_results": {"notes": ["The plasma frequency is 2.81 eV in the ab plane and 2.79 along c, with a root mean square of 2.81. On their own k-mesh, these sums have 0.43 states per eV and atom at the Fermi level.", "The resistivity times λ is 23.0 × 10⁻¹⁶ Ω m² in the ab plane and 21.2 along c, with a harmonic mean of 22.4."]}, "run_times": {"this_property": ["r²SCAN single point with band energies, 3 runs (10 atoms, 600 k-points, spin-polarised): from 15 s (bands at 56 k-points) to 32 s (bands at 320 k-points) on 16 vCPUs (AMD EPYC), summing to 69 s.", "BoltzTraP2, band interpolation and Boltzmann transport, 2 runs (10 atoms, 16 bands): 5 s (56 irreducible k-points) and 5 s (140 irreducible k-points) on 4 vCPUs (AMD EPYC).", "Together these used 19 vCPU-minutes."]}}